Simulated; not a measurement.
{"formula": "K2Tl2SnBr6", "space_group": "C2/m", "property": "relaxed structure and formation energy", "method": {"name": "r²SCAN+rVV10", "program": "our DFT code"}, "notes": ["A learned potential took the relaxation's first steps, and DFT finished it. No distortion of lower symmetry was looked for, except any that an order of spins or orbitals brings, so the crystal may be unstable against one.", "The values with spin–orbit coupling rest on a further run, with no atom moved. All the others leave it out. In our tests on six compounds, our DFT code and VASP differed by 0.01 eV per atom on average in the coupling's effect on the formation energy.", "The hull is built from a list of measured and predicted phases of these elements, in the same method. Most of those were relaxed by a learned potential and then loosely by DFT, which in a few left the potential's cell as it was.", "Without spin–orbit coupling, which lowers free atoms of Tl, Pb, Bi and Po, the cohesive energy is too high.", "A label such as Br1 counts that element's sites, in the structure's order.", "The formation energy is relative to bcc K, hcp Tl, grey Sn and solid Br₂.", "Our list of phases has no other structure of this formula, so none was compared.", "Without spin–orbit coupling, the gap in r²SCAN+rVV10 of a halide of Tl or Pb is typically about 10% too narrow.", "With spin–orbit coupling a gap in r²SCAN+rVV10 is usually too narrow, so it needn't be nearer the real one than the gap without."], "values": {"formation_energy_eV_per_atom": -1.262, "energy_above_hull_meV_per_atom": 42, "cohesive_energy_eV_per_atom": 2.98, "band_gap_eV": 2.71, "gap_is_direct": false, "least_direct_gap_eV": 2.78, "density_g_per_cm3": 4.46, "volume_Å3_per_atom": 36.72, "magnetic_order": "none", "formation_energy_with_spin_orbit_eV_per_atom": -1.227, "band_gap_with_spin_orbit_eV": 2.47, "least_direct_gap_with_spin_orbit_eV": 2.54, "dimensions_of_bonding": 3, "is_polar": false, "nearest_neighbours_Å": {"Sn–Br": 2.99, "K–Br": 3.24, "Tl–Br": 3.28}, "neighbours": {"K": "6 Br (4 at 3.24 and 2 at 3.25 Å) [KBr₆ octahedron, angles 81 to 98°]", "Tl": "6 Br (2 at 3.28, 2 at 3.30 and 2 at 3.33 Å) [TlBr₆ octahedron, angles 81 to 97°]", "Sn": "6 Br (4 at 2.99 and 2 at 3.00 Å) [SnBr₆ octahedron]", "Br1": "1 Sn at 3.00 Å, 2 K at 3.24 Å and 2 Tl at 3.28 Å", "Br2": "1 Sn at 2.99 Å, 2 K at 3.24 and 3.25 Å and 2 Tl at 3.30 and 3.33 Å"}, "lowest_mixture_of_other_formulas": [{"formula": "Tl3SnBr5", "space_group": "P2_12_12_1", "share_of_atoms": 0.545, "formation_energy_eV_per_atom": -0.927, "structure_is_by_analogy": true}, {"formula": "KBr", "space_group": "Fm-3m", "share_of_atoms": 0.333, "formation_energy_eV_per_atom": -1.979, "structure_is_from": "the Materials Project"}, {"formula": "KSn2Br5", "space_group": "I4/mcm", "share_of_atoms": 0.121, "formation_energy_eV_per_atom": -1.143, "structure_is_from": "the Materials Project"}], "energy_above_that_mixture_meV_per_atom": 42}, "structure": {"cell": {"a": 8.124, "b": 13.431, "c": 7.854, "beta": 109.47}, "sites": [["K", "4g", 0, 0.3386, 0], ["Tl", "4h", 0, 0.1789, 0.5], ["Sn", "2a", 0, 0, 0], ["Br", "4i", 0.2212, 0, 0.7608], ["Br", "8j", 0.2319, 0.1564, 0.2286]], "relaxed_in": "r²SCAN+rVV10", "before_relaxation": {"source": "a calculated one from the Alexandria database", "space_group": "C2/m", "cell": {"a": 8.304, "b": 13.685, "c": 8.076, "beta": 109.76}, "sites": [["K", "4g", 0, 0.3386, 0], ["Tl", "4h", 0, 0.1772, 0.5], ["Sn", "2a", 0, 0, 0], ["Br", "4i", 0.2177, 0, 0.7666], ["Br", "8j", 0.2277, 0.1571, 0.2273]]}}, "notes_on_the_results": {"notes": ["Through its 6 Br, Tl shares edges with 3 Tl and 2 Sn, and corners with 2 Sn. Through its 6 Br, Sn shares edges with 4 Tl, and corners with 4 Tl. That count leaves out K.", "No moments survive from a start with parallel spins.", "The band gap is indirect, from a point near k = (0.38, 0, −0.41) to the zone-boundary point k = (0, 1, 0). The least direct gap lies at the zone-boundary point k = (0, 1, 0). Here k is in the reciprocal axes of the conventional cell."], "on_the_method": {"known_error": "On compounds with a large volume per atom in our tests, it missed measured formation enthalpies by 0.06 eV per atom and volumes by 1.7% on average. Its competing phases and elements may have used any of our builds. Put on one zero, their energies agreed within 0.13 meV per atom in nine of ten, but about one magnetic run in fifty ended in another state."}}, "run_times": {"relaxation_and_ground_state": ["The learned potential PET-MAD, first guess at the structure, which DFT may not use (11 atoms): 10 s on 4 vCPUs (Intel Xeon).", "Our DFT code, r²SCAN+rVV10 single point, 2 runs (11 atoms, 3×3×3 k-mesh): 9 s and 22 s (spin-polarised) on 4 vCPUs (Intel Xeon).", "Our DFT code, r²SCAN+rVV10 relaxation, 2 runs (11 atoms): 9 s (3×3×3 k-mesh, 6 steps) and 13 s (96 k-points, 2 steps) on 16 vCPUs (Intel Xeon).", "Our DFT code, r²SCAN+rVV10 single point with band energies, 2 runs (11 atoms, 3×3×3 k-mesh): 9 s (bands at 28 k-points) and 13 s (bands at 81 k-points) on 16 vCPUs (Intel Xeon).", "Our DFT code, r²SCAN+rVV10+SOC single point with band energies, 2 runs (11 atoms, 3×3×3 k-mesh): 10 s (bands at 11 k-points) and 25 s (with a search for the band edges over many further k-points) on 16 vCPUs (Intel Xeon).", "Together these used 24 vCPU-minutes."]}}